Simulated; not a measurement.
{"formula": "LaSiP3", "space_group": "P2_1/c", "property": "spin–orbit splittings at the band edges", "method": {"name": "r²SCAN with spin–orbit coupling", "program": "dft", "known_error": "In our tests on 11 semiconductors with no atom heavier than tellurium, r²SCAN's split-off energies were typically 5% under the measured ones (in Carrier and Wei, arXiv:cond-mat/0403409), while its gaps are usually too narrow, and its spin splittings have had only one test against measurement (Sakano et al., arXiv:1205.3005)."}, "notes": ["The bands, and so the gap, were made self-consistent with spin–orbit coupling, with no atom moved.", "The crystal has an inversion, which with time reversal keeps every level twofold, so no band's spins are split.", "Coordinates of k are in the reciprocal axes of the conventional cell."], "structure": {"cell": {"a": 4.359, "b": 12.879, "c": 7.903, "beta": 93.63}, "sites": [["La", "4e", 0.1723, 0.1877, 0.0402], ["Si", "4e", 0.4724, 0.5542, 0.8199], ["P", "4e", 0.1601, 0.058, 0.4556], ["P", "4e", 0.3213, 0.71, 0.743], ["P", "4e", 0.3321, 0.526, 0.3986]], "relaxed_in": "r²SCAN", "starting_structure": "a calculated one from the Open Quantum Materials Database"}, "values": {"r²SCAN_gap_without_the_coupling_eV": 0.96, "r²SCAN_gap_with_the_coupling_eV": 0.96, "valence_top_at": "zone-boundary point k = (0.5, 0.5, −0.5)", "conduction_bottom_at": "Γ", "valence_spin_splitting_meV": 0, "valence_spin_splitting_coefficient_α_eV_Å": 0, "conduction_spin_splitting_meV": 0, "conduction_spin_splitting_coefficient_α_eV_Å": 0}, "ground_state": {"method": "r²SCAN", "program": "dft", "energy_above_hull_meV_per_atom": 5, "magnetic_order": "none"}, "notes_on_the_results": {"notes": ["Without the coupling, neither edge is a threefold level that lies clear of the other bands, so no split-off energy is given.", "The remaining notes are on the crystal's structure and ground state.", "The crystal lies 5 meV per atom above another structure of this formula, one from the Materials Project in space group Pna2_1.", "At its size, the gap in r²SCAN is typically 20 to 40% too narrow, by our tests, and can be under half the real one."]}, "run_times": {"this_property": ["r²SCAN+SOC single point with band energies (20 atoms, 36 k-points, with a search for the band edges): 8.7 min on 16 vCPUs (AMD EPYC)."]}}